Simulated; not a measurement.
{"formula": "Cr5Ir6Si", "space_group": "Immm", "property": "relaxed structure and formation energy", "method": {"name": "r²SCAN", "program": "dft", "known_error": "On magnetic metals in our tests, it missed measured formation enthalpies by 0.08 eV per atom and volumes by 2% on average. Its competing phases and elements may have used any of our builds. Put on one zero, their energies agreed within 0.13 meV per atom in nine of ten, but about one magnetic run in fifty ended in another state."}, "notes": ["A learned potential took the relaxation's first steps, and DFT finished it. No distortion of lower symmetry was looked for, except any that an order of spins or orbitals brings, so the crystal may be unstable against one.", "The values with spin–orbit coupling rest on a further run, with no atom moved and the spins started along c. All the others leave it out.", "The hull is built from a list of measured and predicted phases of these elements, in the same method. Most of those were relaxed by a learned potential and then loosely by DFT, which in a few left the potential's cell as it was.", "In our tests the cohesive energies of 22 transition metals missed by 0.4 eV per atom on average, and a compound carries its elements' errors in proportion.", "The states at the Fermi level are averaged over about 0.1 eV.", "A label such as Cr1 counts that element's sites, in the structure's order.", "The formation energy is relative to antiferromagnetic bcc Cr, fcc Ir and diamond Si.", "Our list of phases has no other structure of this formula, so none was compared.", "r²SCAN puts the magnetic metals Cr, Fe and Co too low in energy beside many of their compounds, so one that has been made can seem unstable, most of all where that element is among its competing phases. In our tests, the formation energies of CoSb, Co₂P, Zr₂Co, HfCo₂, FeGe, FeSi and Cr₃Si lay about 0.1 to 0.2 eV per atom above measured ones, but those of Pt's alloys with Cr or Fe (CrPt₃, FePt, FePt₃ and Fe₃Pt) lay about as far below.", "r²SCAN can give a metal moments that are too large, or that the real one lacks, and can choose the wrong order.", "r²SCAN's large moments on Cr made several metals' volumes over 5% too large in our tests."], "structure": {"cell": {"a": 3.985, "b": 6.893, "c": 11.794}, "sites": [["Cr", "2a", 0, 0, 0], ["Cr", "4i", 0, 0, 0.3119], ["Cr", "4j", 0.5, 0, 0.1503], ["Ir", "4h", 0, 0.2136, 0.5], ["Ir", "8l", 0, 0.2714, 0.1662], ["Si", "2d", 0.5, 0, 0.5]], "relaxed_in": "r²SCAN", "before_relaxation": {"source": "a calculated one from the Alexandria database", "space_group": "Immm", "cell": {"a": 3.918, "b": 7.074, "c": 11.688}, "sites": [["Cr", "2a", 0, 0, 0], ["Cr", "4i", 0, 0, 0.3088], ["Cr", "4j", 0.5, 0, 0.1507], ["Ir", "4h", 0, 0.2145, 0.5], ["Ir", "8l", 0, 0.2668, 0.1678], ["Si", "2d", 0.5, 0, 0.5]]}}, "values": {"formation_energy_eV_per_atom": -0.375, "energy_above_hull_meV_per_atom": 0, "cohesive_energy_eV_per_atom": 5.78, "band_gap_eV": 0.0, "states_at_fermi_level_per_eV_per_atom": 0.44, "unenhanced_sommerfeld_coefficient_mJ_per_K2_per_mol_of_atoms": 1.04, "density_g_per_cm3": 14.77, "volume_Å3_per_atom": 13.5, "magnetic_order": "antiferromagnetic", "kind_of_order_is_decided_in_this_method": true, "net_moment_μB_per_formula_unit": 0.0, "formation_energy_with_spin_orbit_eV_per_atom": -0.367, "band_gap_with_spin_orbit_eV": 0.0, "states_at_fermi_level_with_spin_orbit_per_eV_per_atom": 0.46, "dimensions_of_bonding": 3, "is_polar": false, "nearest_neighbours_Å": {"Ir–Si": 2.48, "Cr–Ir": 2.54, "Cr–Cr": 2.67}, "neighbours": {"Cr1": "4 Cr at 2.67 Å and 8 Ir (4 at 2.71 and 4 at 2.81 Å) [cuboctahedron]", "Cr2": "8 Ir (2 at 2.54, 4 at 2.55 and 2 at 2.66 Å), 2 Cr at 2.76 Å and 2 Si at 2.98 Å [distorted cuboctahedron]", "Cr3": "8 Ir (2 at 2.65, 2 at 2.68 and 4 at 2.74 Å) and 4 Cr (2 at 2.67 and 2 at 2.76 Å) [cuboctahedron]", "Ir1": "2 Si at 2.48 Å, 6 Cr (2 at 2.65, 2 at 2.66 and 2 at 2.81 Å) and 5 Ir (4 at 2.80 and 1 at 2.94 Å)", "Ir2": "1 Si at 2.52 Å, 7 Cr at 2.54 to 2.74 Å and 4 Ir (2 at 2.80 and 2 at 2.82 Å)", "Si": "8 Ir (4 at 2.48 and 4 at 2.52 Å) and 4 Cr at 2.98 Å [distorted cuboctahedron]"}, "shortest_distances_of_other_pairs_Å": {"Si–Si": 3.99}, "lowest_mixture_of_other_formulas": [{"formula": "CrIr", "space_group": "Pmma", "share_of_atoms": 0.583, "formation_energy_eV_per_atom": -0.249, "structure_is_by_analogy": true}, {"formula": "CrIrSi", "space_group": "Pnma", "share_of_atoms": 0.25, "formation_energy_eV_per_atom": -0.64, "structure_is_by_analogy": true}, {"formula": "CrIr3", "space_group": "Pm-3m", "share_of_atoms": 0.167, "formation_energy_eV_per_atom": -0.249, "structure_is_from": "the Materials Project"}], "energy_above_that_mixture_meV_per_atom": -28}, "run_times": {"relaxation_and_ground_state": ["The learned potential PET-OMat, first guess at the structure, which DFT may not use (12 atoms): 13 s on 4 vCPUs (AMD EPYC).", "r²SCAN single point, 13 runs (12 atoms): from 12 s (225 k-points, light settings) to 36 s (225 k-points, spin-polarised, light settings) on 4 vCPUs (AMD EPYC), summing to 5.5 min.", "r²SCAN single point, 20 runs (spin-polarised): from 9 s (12 atoms, 320 k-points, light settings) to 38 s (24 atoms, 120 k-points, light settings) on 16 vCPUs (AMD EPYC), summing to 7.2 min.", "r²SCAN relaxation (12 atoms, 240 k-points, spin-polarised, 8 steps): 2.2 min on 16 vCPUs (AMD EPYC).", "r²SCAN relaxation, 4 runs (spin-polarised): from 22 s (12 atoms, 540 k-points, 5 steps) to 47 s (24 atoms, 270 k-points, 5 steps) on 16 vCPUs (AMD EPYC), summing to 2.0 min.", "r²SCAN single point with band energies (24 atoms, 270 k-points, bands at 147 k-points, spin-polarised): 77 s on 16 vCPUs (AMD EPYC).", "r²SCAN single point with density of states (24 atoms, 64 k-points, 512-point k-mesh for the density of states, spin-polarised): 33 s on 16 vCPUs (AMD EPYC).", "r²SCAN+SOC single point with density of states (24 atoms, 64 k-points, 512-point k-mesh for the density of states): 2.6 min on 16 vCPUs (AMD EPYC).", "Together these used 4.6 vCPU-hours."]}}